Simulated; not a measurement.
{"formula": "Cs2ZrCl6", "space_group": "Fm-3m", "property": "relaxed structure and formation energy", "method": {"name": "r²SCAN+rVV10", "program": "dft", "known_error": "On compounds with a large volume per atom in our tests, it missed measured formation enthalpies by 0.06 eV per atom and volumes by 1.7% on average. Its competing phases and elements may have used one too. Put on one zero, their energies agreed within 0.13 meV per atom in nine of ten, but about one magnetic run in fifty ended in another state."}, "notes": ["A learned potential took the relaxation's first steps, and DFT finished it. No distortion of lower symmetry was looked for, except any that an order of spins or orbitals brings, so the crystal may be unstable against one.", "The hull is built from a list of measured and predicted phases of these elements, in the same method. Most of those were relaxed by a learned potential and then loosely by DFT, which in a few left the potential's cell as it was.", "In our tests the cohesive energies of 22 transition metals missed by 0.4 eV per atom on average, and a compound carries its elements' errors in proportion.", "The formation energy is relative to bcc Cs, ω-Zr (lower in r²SCAN+rVV10 than its usual form) and Cl₂ molecules.", "Our list of phases has no other structure of this formula, so none was compared.", "The gap of a halide in r²SCAN+rVV10 is typically 25 to 35% too narrow, by our tests."], "values": {"formation_energy_eV_per_atom": -2.402, "energy_above_hull_meV_per_atom": 0, "cohesive_energy_eV_per_atom": 4.11, "band_gap_eV": 4.04, "gap_is_direct": false, "least_direct_gap_eV": 4.05, "density_g_per_cm3": 3.45, "volume_Å3_per_atom": 30.46, "magnetic_order": "none", "dimensions_of_bonding": 3, "is_polar": false, "nearest_neighbours_Å": {"Zr–Cl": 2.47, "Cs–Cl": 3.65}, "neighbours": {"Cs": "12 Cl at 3.65 Å [CsCl₁₂ cuboctahedron]", "Zr": "6 Cl at 2.47 Å [ZrCl₆ octahedron]", "Cl": "1 Zr at 2.47 Å and 4 Cs at 3.65 Å"}, "lowest_mixture_of_other_formulas": [{"formula": "ZrCl4", "space_group": "P2/c", "share_of_atoms": 0.556, "formation_energy_eV_per_atom": -2.161, "structure_is_from": "the Materials Project"}, {"formula": "CsCl", "space_group": "Pm-3m", "share_of_atoms": 0.444, "formation_energy_eV_per_atom": -2.341, "structure_is_from": "the Materials Project"}], "energy_above_that_mixture_meV_per_atom": -161}, "measured": ["Measured at an unlisted temperature: a = 10.407 Å (Zeitschrift für Kristallographie 90, 341, 1935; COD 1010196). Cells that old were often given in kX units, and so may be 0.2% too short. The relaxed volume is 2.7% smaller. In the measured cell, the relaxed fractional coordinates put every atom within 0.06 Å of its measured place.", "Measured: density 3.33 g/cm³ (cubic).", "Measured: formation enthalpy -1992 kJ/mol, or -2.294 eV/atom (298 K).", "Measured: formation enthalpy -1992 kJ/mol (298 K).", "Measured on Cs2ZrCl6 (Fm-3m): optical gap 4.77 eV (nanostructure, UV-visible absorption onset).", "Measured: volume 31.31 Å³/atom (diffraction)."], "structure": {"cell": {"a": 10.312}, "sites": [["Cs", "8c", 0.25, 0.25, 0.25], ["Zr", "4a", 0, 0, 0], ["Cl", "24e", 0.24, 0, 0]], "relaxed_in": "r²SCAN+rVV10", "before_relaxation": {"source": "a measured one from the Crystallography Open Database", "space_group": "Fm-3m", "cell": {"a": 10.407}, "sites": [["Cs", "8c", 0.25, 0.25, 0.25], ["Zr", "4a", 0, 0, 0], ["Cl", "24e", 0.235, 0, 0]]}}, "notes_on_the_results": {"notes": ["The relaxed crystal is itself among the listed phases, one from the Materials Project, and the Materials Project or the COD lists a sample in its space group.", "No moments survive from a start with parallel spins.", "The band gap is indirect, from Γ to X. The least direct gap lies at X."]}, "run_times": {"relaxation_and_ground_state": ["r²SCAN+rVV10 single point, 2 runs (9 atoms): 4 s (5×5×5 k-mesh) and 6 s (3×3×3 k-mesh, spin-polarised) on 4 vCPUs (AMD EPYC).", "r²SCAN+rVV10 relaxation (9 atoms, 3×3×3 k-mesh, 6 steps): 9 s on 4 vCPUs (AMD EPYC).", "r²SCAN+rVV10 single point with band energies, 2 runs (9 atoms, 4×4×4 k-mesh): 7 s (bands at 6 k-points) and 8 s (bands at 21 k-points) on 4 vCPUs (AMD EPYC).", "Together these used 2.3 vCPU-minutes."]}}